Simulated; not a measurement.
{"material": "VSn₂ on CdTe(001)", "family": "metallic compounds on III–V and II–VI semiconductors", "design": {"semiconductor": "CdTe", "face": "(001)", "contact": "VSn2"}, "name": "VSn₂ on CdTe(001)", "semiconductor": "CdTe", "semiconductor_face": "(001)", "contact": "VSn2", "contact_structure": "relaxed from COD 1528218", "contact_space_group": "Fddd", "spin": "none, so any magnetic order is left out", "terminating_element": null, "segregated_element": null, "method": "Periodic cells of alternating semiconductor and contact, each with two interfaces and its own orientation of the contact, which takes the strain. The learned potential PET-MAD chose each cell's endings and arrangement. Our DFT code then relaxed all but the semiconductor's middle in r²SCAN (PAW, 480 eV). A barrier joins r²SCAN's Fermi level to the bulk's HSE06 band edges through the electrostatic potential in that middle, with spin–orbit coupling in the valence edge. It and the interface energy are means of the cell's two interfaces. The interface energy is against the bulk semiconductor and the strained contact, whose strain energy is the learned potential's, at the chemical potentials given, which are in the middle of any range that is left free, and against the pure element for any added atoms. That with no reservoir has each cell at the potentials that favour it least, of those that the two crystals allow. A relaxation has settled once its forces are under 0.12 eV/Å and the next step promises under 0.03 eV, or once they are under 0.35 eV/Å and two steps have gained under 0.03 eV.", "check_against_measurements": {"summary": "This method failed its comparison with measurements on such contacts. Against 47 published barriers of cleanly laid contacts on III–V crystals, nearly all pure metals and two on an antimony-covered face, it was 0.30 eV off (root mean square), and 0.19 eV too low on average. The difference between two contacts on one crystal was 0.22 eV off, which is worse than the 0.17 eV of predicting none, though the difference between two semiconductors under one metal did beat that. These compounds, the ordered alloys and interface energies are unchecked. So these values are this method's, and aren't known to be a real contact's.", "properties": {}}, "notes": ["with one cell, the barrier is that of the arrangement found, and another search could give a different one", "every interface is clean and at 0 K; the search lets the outer 3 to 4 Å of each crystal mix, which for a reactive metal can take up most or all of the contact, as that may be only 11 Å thick", "the search is short and can miss the lowest arrangement, and the barriers have no image lowering or band bending", "the k-mesh is shifted to leave out the zone's centre, so states at a band's very edge aren't sampled; a negative barrier means that the Fermi level lies in the band, and its size is rough", "VASP supplied the band edges' small steps from the k-mesh to the true extrema, and the spin–orbit shift", "the comparison with measurements above has no II–VI crystal; in a separate one, electron barriers on ZnS, ZnTe and CdTe were nearly 0.4 eV too low"], "caution": "Some of these results are doubtful; see the notes after them.", "electron_barrier_eV": 0.34, "hole_barrier_eV": 0.91, "hse06_band_gap_eV": 1.24, "interface_energy_J_per_m2": 0.7, "interface_energy_with_no_reservoir_J_per_m2": 0.92, "values_are": "means over the cells", "cells_without_a_result": 0, "barrier_standard_error_eV": 0.14, "barrier_standard_error_is": "from the 0.14 eV by which such a contact's cells usually scatter", "chemical_potentials_against_the_elements_eV": {"Cd": -0.57, "Te": -0.57, "V": -0.15, "Sn": -0.08}, "cells": [{"contact_face": "(011)", "contact_strains_percent": [-0.6, -5.8], "area_angstrom2": 107.6, "formula": "Cd35Sn48Te40V23", "electron_barrier_eV": 0.34, "hole_barrier_eV": 0.91, "interface_energy_J_per_m2": 0.7, "k_mesh": [4, 4, 1], "largest_force_eV_per_angstrom": 0.108, "relaxation_settled": true, "thickest_mixed_layer_angstrom": 0.0, "contact_atoms": 71, "contact_atoms_over_3.6_angstrom_from_the_semiconductors": 49, "structure_from_the_learned_potential": {"lattice_angstrom": [[4.639, 9.278, 0.0], [-9.278, 4.639, 0.0], [-5.172, 0.671, 38.51]], "species": ["Sn", "Sn", "Sn", "Sn", "V", "V", "V", "V", "Sn", "Sn", "Sn", "Sn", "Sn", "Sn", "Sn", "Sn", "V", "V", "V", "V", "Sn", "Sn", "Sn", "Sn", "Te", "Te", "Te", "Te", "Te", "Cd", "Cd", "Cd", "Cd", "Cd", "Te", "Te", "Te", "Te", "Te", "Cd", "Cd", "Cd", "Cd", "Cd", "Te", "Te", "Te", "Te", "Te", "Cd", "Cd", "Cd", "Cd", "Cd", "Te", "Te", "Te", "Te", "Te", "Cd", "Cd", "Cd", "Cd", "Cd", "Te", "Te", "Te", "Te", "Te", "Cd", "Cd", "Cd", "Cd", "Cd", "Te", "Te", "Te", "Te", "Te", "Cd", "Cd", "Cd", "Cd", "Cd", "Te", "Te", "Te", "Te", "Te", "Cd", "Cd", "Cd", "Cd", "Cd", "Te", "Te", "Te", "Te", "Te", "Sn", "Sn", "Sn", "Sn", "V", "V", "V", "Sn", "Sn", "Sn", "Sn", "Sn", "Sn", "Sn", "Sn", "V", "V", "V", "V", "Sn", "Sn", "Sn", "Sn", "Sn", "Sn", "Sn", "Sn", "V", "V", "V", "V", "Sn", "Sn", "Sn", "Sn", "Sn", "Sn", "Sn", "Sn", "V", "V", "V", "V", "Sn", "Sn", "Sn", "Sn"], "cartesian_positions_angstrom": [[-0.179, 0.815, -16.447], [-3.658, 8.358, -16.412], [-4.776, 3.157, -16.371], [0.959, 6.084, -16.377], [-5.695, 10.153, -15.916], [-2.153, 2.605, -15.911], [-6.79, 4.914, -15.891], [-1.079, 7.863, -15.8], [-6.934, 7.622, -15.681], [1.158, 9.396, -15.666], [-2.214, 5.311, -15.643], [-3.488, 11.716, -15.651], [-4.816, 5.817, -14.146], [3.127, 7.62, -14.116], [-1.48, 10.034, -14.098], [-0.232, 3.5, -14.047], [-1.623, 1.142, -13.974], [-6.209, 3.513, -13.966], [2.076, 5.096, -13.934], [-2.539, 7.341, -13.728], [-4.724, 8.866, -13.64], [-8.374, 5.115, -13.605], [0.064, 6.725, -13.49], [-3.651, 2.802, -13.405], [-2.392, 5.091, -11.708], [2.336, 9.476, -11.471], [-2.3, 9.004, -11.4], [-7.012, 8.794, -11.388], [-6.876, 3.972, -11.341], [-0.106, 4.692, -9.935], [-4.564, 4.81, -9.858], [-4.714, 9.278, -9.803], [4.601, 9.218, -9.813], [0.04, 9.321, -9.813], [-0.022, 2.335, -8.264], [-4.605, 2.403, -8.241], [0.03, 6.967, -8.221], [-4.621, 11.568, -8.158], [-4.636, 6.992, -8.108], [2.327, 6.952, -6.54], [-2.299, 2.311, -6.563], [-2.265, 6.958, -6.544], [-2.259, 11.6, -6.558], [-7.021, 6.961, -6.556], [2.32, 9.278, -4.92], [-2.32, 4.639, -4.92], [-2.32, 9.278, -4.92], [-6.959, 4.639, -4.92], [-6.959, 9.278, -4.92], [-4.639, 9.278, -3.28], [0.0, 0.0, -3.28], [0.0, 4.639, -3.28], [0.0, 9.278, -3.28], [-4.639, 4.639, -3.28], [-4.639, 11.598, -1.64], [0.0, 2.32, -1.64], [0.0, 6.959, -1.64], [0.0, 11.598, -1.64], [-4.639, 6.959, -1.64], [-2.32, 6.959, 0.0], [-2.32, 11.598, 0.0], [-6.959, 6.959, 0.0], [2.32, 6.959, 0.0], [-2.32, 2.32, 0.0], [-2.32, 9.278, 1.64], [-6.959, 4.639, 1.64], [-6.959, 9.278, 1.64], [2.32, 9.278, 1.64], [-2.32, 4.639, 1.64], [0.0, 4.639, 3.28], [0.0, 9.278, 3.28], [-4.639, 4.639, 3.28], [-4.639, 9.278, 3.28], [0.0, 0.0, 3.28], [0.0, 6.959, 4.92], [0.0, 11.598, 4.92], [-4.639, 6.959, 4.92], [-4.639, 11.598, 4.92], [0.0, 2.32, 4.92], [-6.947, 6.954, 6.56], [2.324, 6.926, 6.558], [-2.32, 2.365, 6.535], [-2.327, 6.917, 6.541], [-2.316, 11.608, 6.554], [2.318, 9.304, 8.117], [-2.329, 9.253, 8.156], [2.32, 4.618, 8.233], [-2.378, 4.637, 8.243], [-6.901, 4.635, 8.24], [-0.002, 9.145, 9.739], [0.009, 0.113, 9.748], [-0.04, 4.66, 9.854], [-4.592, 9.331, 9.85], [-4.641, 4.564, 9.998], [-4.828, 11.724, 11.35], [0.505, 6.953, 11.444], [-0.436, 2.36, 11.449], [-4.539, 6.983, 11.486], [-0.116, 11.354, 11.548], [2.44, 8.629, 13.494], [-2.259, 10.794, 13.552], [-2.925, 5.5, 13.629], [1.307, 3.022, 13.737], [-4.4, 12.302, 13.97], [-5.353, 7.02, 14.014], [0.343, 10.172, 14.034], [-0.731, 7.476, 14.042], [-6.728, 4.681, 14.05], [-5.554, 9.764, 14.198], [-2.03, 2.602, 14.168], [1.021, 5.736, 15.66], [-0.002, 0.534, 15.667], [-3.423, 8.071, 15.686], [-4.71, 2.923, 15.743], [-1.204, 9.643, 15.892], [3.384, 7.258, 15.894], [-4.727, 5.598, 15.9], [-0.112, 3.193, 16.109], [1.415, 9.088, 16.402], [-3.262, 11.402, 16.449], [-6.707, 7.365, 16.498], [-2.124, 4.964, 16.541], [-5.568, 9.818, 17.777], [-0.897, 7.52, 17.787], [-6.684, 4.577, 17.801], [-2.073, 2.204, 17.837], [-4.061, 4.006, 18.354], [0.584, 1.756, 18.22], [-2.951, 9.26, 18.298], [1.705, 6.969, 18.299], [-0.71, 10.828, 18.507], [3.964, 8.53, 18.486], [-4.135, 6.752, 18.49], [0.52, 4.468, 18.551], [-3.338, 11.371, 20.048], [1.333, 9.063, 20.057], [-6.774, 7.288, 20.067], [-2.126, 4.984, 20.054], [-8.063, 4.822, 20.294], [-3.436, 2.526, 20.261], [-4.529, 8.861, 20.258], [0.129, 6.566, 20.254], [2.744, 6.005, 20.764], [-1.904, 8.323, 20.745], [-5.435, 4.299, 20.766], [-0.781, 1.985, 20.741]]}, "structure_relaxed_in_r2scan": {"lattice_angstrom": [[4.639, 9.278, 0.0], [-9.278, 4.639, 0.0], [-5.095, 0.672, 38.627]], "species": ["Sn", "Sn", "Sn", "Sn", "V", "V", "V", "V", "Sn", "Sn", "Sn", "Sn", "Sn", "Sn", "Sn", "Sn", "V", "V", "V", "V", "Sn", "Sn", "Sn", "Sn", "Te", "Te", "Te", "Te", "Te", "Cd", "Cd", "Cd", "Cd", "Cd", "Te", "Te", "Te", "Te", "Te", "Cd", "Cd", "Cd", "Cd", "Cd", "Te", "Te", "Te", "Te", "Te", "Cd", "Cd", "Cd", "Cd", "Cd", "Te", "Te", "Te", "Te", "Te", "Cd", "Cd", "Cd", "Cd", "Cd", "Te", "Te", "Te", "Te", "Te", "Cd", "Cd", "Cd", "Cd", "Cd", "Te", "Te", "Te", "Te", "Te", "Cd", "Cd", "Cd", "Cd", "Cd", "Te", "Te", "Te", "Te", "Te", "Cd", "Cd", "Cd", "Cd", "Cd", "Te", "Te", "Te", "Te", "Te", "Sn", "Sn", "Sn", "Sn", "V", "V", "V", "Sn", "Sn", "Sn", "Sn", "Sn", "Sn", "Sn", "Sn", "V", "V", "V", "V", "Sn", "Sn", "Sn", "Sn", "Sn", "Sn", "Sn", "Sn", "V", "V", "V", "V", "Sn", "Sn", "Sn", "Sn", "Sn", "Sn", "Sn", "Sn", "V", "V", "V", "V", "Sn", "Sn", "Sn", "Sn"], "cartesian_positions_angstrom": [[-0.244, 0.823, -16.454], [-3.685, 8.317, -16.455], [-4.853, 3.144, -16.409], [0.95, 6.066, -16.403], [-5.681, 10.154, -16.073], [-2.227, 2.619, -16.012], [-6.853, 4.912, -15.987], [-1.089, 7.833, -15.953], [-6.964, 7.622, -15.748], [1.12, 9.394, -15.712], [-2.276, 5.308, -15.679], [-3.527, 11.723, -15.731], [-4.905, 5.792, -14.18], [3.098, 7.538, -14.176], [-1.543, 9.946, -14.144], [-0.312, 3.466, -14.119], [-1.643, 1.039, -13.945], [-6.263, 3.442, -13.996], [1.989, 5.028, -13.936], [-2.644, 7.299, -13.759], [-4.747, 8.89, -13.758], [-8.411, 5.031, -13.662], [-0.019, 6.696, -13.603], [-3.693, 2.785, -13.504], [-2.428, 5.033, -11.753], [2.329, 9.667, -11.446], [-2.286, 8.939, -11.401], [-7.059, 8.957, -11.388], [-6.859, 3.931, -11.357], [-0.185, 4.712, -9.921], [-4.56, 4.771, -9.848], [-4.701, 9.309, -9.848], [4.644, 9.25, -9.86], [0.02, 9.35, -9.796], [-0.016, 2.348, -8.261], [-4.609, 2.403, -8.19], [0.026, 6.98, -8.207], [-4.635, 11.593, -8.183], [-4.639, 7.006, -8.149], [2.323, 6.95, -6.546], [-2.287, 2.31, -6.559], [-2.286, 6.961, -6.556], [-2.292, 11.598, -6.559], [-7.005, 6.961, -6.568], [2.32, 9.278, -4.92], [-2.32, 4.639, -4.92], [-2.32, 9.278, -4.92], [-6.959, 4.639, -4.92], [-6.959, 9.278, -4.92], [-4.639, 9.278, -3.28], [0.0, 0.0, -3.28], [0.0, 4.639, -3.28], [0.0, 9.278, -3.28], [-4.639, 4.639, -3.28], [-4.639, 11.598, -1.64], [0.0, 2.32, -1.64], [0.0, 6.959, -1.64], [0.0, 11.598, -1.64], [-4.639, 6.959, -1.64], [-2.32, 6.959, 0.0], [-2.32, 11.598, 0.0], [-6.959, 6.959, 0.0], [2.32, 6.959, 0.0], [-2.32, 2.32, 0.0], [-2.32, 9.278, 1.64], [-6.959, 4.639, 1.64], [-6.959, 9.278, 1.64], [2.32, 9.278, 1.64], [-2.32, 4.639, 1.64], [0.0, 4.639, 3.28], [0.0, 9.278, 3.28], [-4.639, 4.639, 3.28], [-4.639, 9.278, 3.28], [0.0, 0.0, 3.28], [0.0, 6.959, 4.92], [0.0, 11.598, 4.92], [-4.639, 6.959, 4.92], [-4.639, 11.598, 4.92], [0.0, 2.32, 4.92], [-6.951, 6.959, 6.573], [2.321, 6.916, 6.566], [-2.322, 2.364, 6.543], [-2.328, 6.948, 6.552], [-2.318, 11.61, 6.566], [2.297, 9.298, 8.107], [-2.306, 9.268, 8.186], [2.32, 4.617, 8.244], [-2.359, 4.653, 8.22], [-6.938, 4.64, 8.238], [0.023, 9.172, 9.801], [-0.048, 0.128, 9.77], [-0.044, 4.69, 9.88], [-4.59, 9.339, 9.854], [-4.642, 4.574, 9.927], [-4.7, 11.725, 11.379], [0.491, 6.961, 11.484], [-0.416, 2.376, 11.442], [-4.574, 6.963, 11.492], [-0.053, 11.417, 11.56], [2.458, 8.585, 13.64], [-2.22, 10.804, 13.655], [-2.944, 5.467, 13.697], [1.309, 3.105, 13.762], [-4.317, 12.307, 14.002], [-5.354, 7.072, 14.033], [0.397, 10.204, 14.007], [-0.71, 7.491, 14.101], [-6.672, 4.694, 14.12], [-5.499, 9.8, 14.278], [-1.979, 2.538, 14.174], [1.027, 5.746, 15.687], [0.013, 0.521, 15.721], [-3.392, 8.0, 15.722], [-4.696, 2.884, 15.794], [-1.24, 9.621, 16.02], [3.347, 7.245, 16.038], [-4.705, 5.574, 16.023], [-0.087, 3.209, 16.137], [1.41, 9.149, 16.442], [-3.301, 11.362, 16.473], [-6.702, 7.336, 16.496], [-2.13, 4.87, 16.58], [-5.536, 9.768, 17.872], [-0.826, 7.533, 17.878], [-6.689, 4.584, 17.882], [-2.084, 2.172, 17.89], [-4.068, 4.03, 18.36], [0.59, 1.764, 18.254], [-2.88, 9.245, 18.295], [1.782, 6.973, 18.26], [-0.662, 10.83, 18.564], [4.005, 8.535, 18.548], [-4.121, 6.778, 18.56], [0.55, 4.479, 18.58], [-3.327, 11.328, 20.096], [1.345, 9.026, 20.11], [-6.767, 7.248, 20.123], [-2.116, 4.94, 20.083], [-8.015, 4.766, 20.412], [-3.39, 2.474, 20.374], [-4.556, 8.851, 20.398], [0.092, 6.537, 20.37], [2.727, 6.005, 20.803], [-1.91, 8.337, 20.798], [-5.389, 4.266, 20.811], [-0.739, 1.95, 20.801]]}}], "notes_on_the_results": {"notes": ["in cell 1 the two interfaces together are rich in the semiconductor's anions, as the search could choose among a face's endings and add atoms; a real contact with fewer to draw on could have another barrier", "the search could add or remove atoms at the chemical potentials given, as if from a reservoir, and the interface energy includes what that gained; had the two crystals been their only source, with pure elements left over, the same cells would give 0.92 J/m², or less if those elements reacted in turn", "the calculated gap is 0.2 to 0.4 eV narrower than the measured one"]}, "run_times": ["structure search with the learned potential PET-MAD (146 atoms): 959 s on 16 vCPUs (AMD EPYC).", "r²SCAN relaxation in our DFT code (146 atoms): 639 s on 16 vCPUs (AMD EPYC).", "r²SCAN single point in our DFT code (146 atoms): 674 s on 60 vCPUs (AMD EPYC)."]}